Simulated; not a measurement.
{"formula": "Fe3ZnSb8", "space_group": "P2/m", "property": "magnetic moments under pressure", "method": {"name": "r²SCAN, from cells of slightly less and more volume with the shape and atoms relaxed, at 0 K", "program": "dft", "known_error": "In our tests of r²SCAN on three strongly magnetic metals, the net moment's fall with pressure was within 12% of the measured one in two of them, but three times too small in YFe₂, and in 29 crystals whose d ln m/d ln V was 1 or more, another meta-GGA found no magnetic order in half, and typically differed by a factor of two in the rest."}, "notes": ["The values leave out spin–orbit coupling.", "The remaining notes are on the crystal's structure and ground state.", "r²SCAN puts the magnetic metals Cr, Fe and Co too low in energy beside many of their compounds, so one that has been made can seem unstable, most of all where that element is among its competing phases.", "r²SCAN can give a metal moments that are too large, or that the real one lacks, and can choose the wrong order."], "caution": "Some of these results are doubtful; see the notes after them.", "values": {"log_moment_slope_with_log_volume": null, "hydrostatic_bulk_modulus_GPa": null}, "structure": {"cell": {"a": 5.786, "b": 3.441, "c": 13.227, "beta": 90.33}, "sites": [["Fe", "1a", 0, 0, 0], ["Fe", "2n", 0.4904, 0.5, 0.7547], ["Zn", "1c", 0, 0, 0.5], ["Sb", "2m", 0.1946, 0, 0.6918], ["Sb", "2m", 0.2079, 0, 0.1776], ["Sb", "2n", 0.3018, 0.5, 0.9302], ["Sb", "2n", 0.3335, 0.5, 0.4208]], "relaxed_in": "r²SCAN", "starting_structure": "a calculated one, made by putting other elements into a structure from the Materials Project or the Crystallography Open Database and relaxing it with the learned potential PET-OMat"}, "ground_state": {"method": "r²SCAN", "program": "dft", "energy_above_hull_meV_per_atom": 114, "magnetic_order": "ferrimagnetic"}, "notes_on_the_results": {"notes": ["Under pressure the cell has a strain that costs next to nothing, so no slope is given.", "Its elastic constants didn't settle whether the structure is mechanically stable, and these results are for it with its symmetry kept.", "The remaining notes are on the crystal's structure and ground state.", "Spin–orbit coupling takes the ground state's density of states at the Fermi level from 0.33 to 0.26 per eV per atom."]}, "run_times": {"this_property": ["r²SCAN relaxation in a fixed cell, 5 runs (12 atoms, 336 k-points, spin-polarised): from 51 s (4 steps) to 5.7 min (5 steps) on 16 vCPUs, summing to 14 min."]}}